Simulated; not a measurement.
{"formula": "NaZnSb", "space_group": "P4/nmm", "property": "optical response and colour of a metal", "method": {"name": "r²SCAN", "program": "dft", "known_error": "In our tests on 21 metals, its reflectance near 633 nm missed the measured one by 4 percentage points in the median, but by 19 to 28 in copper, TiN and AuAl₂, and in an earlier test by 38 in VN."}, "notes": ["The spectrum is that of independent particles, without local fields or spin–orbit coupling. The free electrons' damping isn't calculated, but taken as 0.1 eV. The transitions between bands are smeared by 0.1 eV, and their lifetimes, which would smooth peaks and dips, are left out.", "A reflectance is a flat surface's at normal incidence, and the colour is that of its mirror reflection in daylight. They and ε are means over polarisations. The film is free-standing and has that mean ε, and the sunlight is AM1.5G. The sphere is far smaller than the wavelength, and a value for a range is a mean over photon energy. The dip is the lowest clear local minimum from 390 to 750 nm, and its place is only rough.", "The remaining notes are on the crystal's structure and ground state.", "A real form can lie above another if it is made at high pressure or temperature. DFT can also misrank two forms, as r²SCAN puts rutile above anatase, and hcp Co above bcc."], "caution": "Some of these results are doubtful; see the notes after them.", "structure": {"origin_choice": 2, "cell": {"a": 4.42, "c": 7.443}, "sites": [["Na", "2c", 0.25, 0.25, 0.3434], ["Zn", "2a", 0.75, 0.25, 0], ["Sb", "2c", 0.25, 0.25, 0.7778]], "relaxed_in": "r²SCAN", "starting_structure": "a measured one from the Crystallography Open Database"}, "values": {"unscreened_plasma_energy_of_free_electrons_eV": null, "polarisation_of_plasmon_and_onset": "none, as they are those of the mean ε", "lowest_plasmon_eV": null, "interband_onset_eV": 1.64, "reflectance_percent": {"450 nm": 49, "550 nm": 44, "633 nm": 40, "650 nm": 39}, "permittivity_at_633_nm": {"ε1": 19, "ε2": 3.8}, "dip_in_reflectance": {"wavelength_nm": 420, "reflectance_percent": 45}, "interband_ε2": {"0.5 eV": 0.33, "0.75 eV": 0.33, "1 eV": 0.38, "1.25 eV": 0.56, "1.5 eV": 0.7, "2 eV": 4.2, "3 eV": 15, "5 eV": 10}, "colour_CIELAB": {"L*": 72, "a*": -2, "b*": -5, "C*": 5}, "sunlight_absorbed_by_an_opaque_piece_percent": 62, "daylight_through_a_10_nm_film_percent": 30, "width_of_hyperbolic_range_eV": 0.06, "absorption_of_a_small_sphere_in_water_um2_per_um3": {"400 to 700 nm": 5.6, "700 to 1350 nm": 0.36}, "mean_interband_ε2_from_800_to_2500_nm": 0.46}, "ground_state": {"method": "r²SCAN", "program": "dft", "energy_above_hull_meV_per_atom": 9, "magnetic_order": "none"}, "notes_on_the_results": {"notes": ["In this method it is a semimetal, whose few free carriers depend on how the Fermi level is smeared. Their plasma energy comes out about 1.3 eV (1.5 across c and 0.4 along c), which is too rough to count as a value, and the plasmon gets none either.", "Up to 8 eV, the mean ε₂ of the transitions between bands has local peaks of 21 at 2.6 eV and 25 at 3.6 eV. It first reaches 1 at 1.64 eV.", "At 633 nm, depending on the polarisation, it reflects 42% across c and 35% along c, a contrast of 7 points.", "The absorption of a small sphere of it in water has no strong, clear peak between 0.5 and 5 eV, but rises to 53 μm² per μm³ by 5 eV. The sphere's plasmon needs ε₁ near −3.5 and a small ε₂.", "From 0.3 eV, the lowest energy that is looked at, to 0.36 eV the crystal is hyperbolic: ε₁ is negative for one polarisation and positive for another, and in both larger in size than ε₂. The loss matters least at 0.30 eV, where ε is −13 + 8.4i across c and 9.1 + 0.62i along c. Its upper end is set by the negative ε₁, and just beyond it ε is −4.3 + 4.7i across c.", "The remaining notes are on the crystal's structure and ground state.", "The crystal lies 9 meV per atom above another structure of this formula, one built by analogy with a form of NaCdSb, in space group Pnma."]}, "run_times": {"this_property": ["r²SCAN single point with independent-particle optics (6 atoms, 392 k-points, 41 empty bands): 8.1 min on 4 vCPUs (AMD EPYC)."]}}